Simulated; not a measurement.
{"formula": "C14H16N2O3", "space_group": "P-1", "property": "spin–orbit splittings at the band edges", "method": {"name": "r²SCAN with spin–orbit coupling", "program": "dft", "known_error": "In our tests on 11 semiconductors with no atom heavier than tellurium, r²SCAN's split-off energies were typically 5% under the measured ones (in Carrier and Wei, arXiv:cond-mat/0403409), while its gaps are usually too narrow, and its spin splittings have had only one test against measurement (Sakano et al., arXiv:1205.3005)."}, "notes": ["The bands, and so the gap, were made self-consistent with spin–orbit coupling, with no atom moved.", "The crystal has an inversion, which with time reversal keeps every level twofold, so no band's spins are split.", "Coordinates of k are in the reciprocal axes of the conventional cell.", "The remaining notes are on the crystal's structure and ground state.", "In a crystal of molecules, the gap in r²SCAN+rVV10 was typically 35 to 45% narrower than by G₀W₀ in our tests."], "structure": {"cell": {"a": 7.411, "b": 8.313, "c": 11.411, "alpha": 69.87, "beta": 84.88, "gamma": 66.7}, "sites": [["C", "2i", 0.0001, 0.1291, 0.1325], ["C", "2i", 0.1263, 0.6841, 0.9524], ["C", "2i", 0.2046, 0.2561, 0.7133], ["C", "2i", 0.2344, 0.5009, 0.5406], ["C", "2i", 0.2411, 0.5247, 0.9197], ["C", "2i", 0.2504, 0.932, 0.5418], ["C", "2i", 0.2516, 0.4078, 0.4579], ["C", "2i", 0.2518, 0.6751, 0.4974], ["C", "2i", 0.285, 0.4846, 0.3316], ["C", "2i", 0.2916, 0.7477, 0.3733], ["C", "2i", 0.3049, 0.373, 0.2516], ["C", "2i", 0.3075, 0.6535, 0.2907], ["C", "2i", 0.3267, 0.3859, 0.0296], ["C", "2i", 0.4645, 0.1906, 0.0511], ["H", "2i", 0.088, 0.9398, 0.8048], ["H", "2i", 0.0858, 0.0394, 0.0796], ["H", "2i", 0.0987, 0.141, 0.1918], ["H", "2i", 0.0865, 0.2463, 0.6687], ["H", "2i", 0.1415, 0.0349, 0.4664], ["H", "2i", 0.1766, 0.2326, 0.8118], ["H", "2i", 0.2279, 0.9759, 0.6231], ["H", "2i", 0.2365, 0.2757, 0.4884], ["H", "2i", 0.2567, 0.5145, 0.8271], ["H", "2i", 0.3111, 0.8781, 0.3409], ["H", "2i", 0.3472, 0.1542, 0.7011], ["H", "2i", 0.3367, 0.712, 0.1944], ["H", "2i", 0.3979, 0.9157, 0.5102], ["H", "2i", 0.3988, 0.0923, 0.1033], ["H", "2i", 0.4018, 0.8446, 0.8958], ["H", "2i", 0.5045, 0.1726, 0.9608], ["O", "2i", 0.202, 0.4392, 0.6634], ["O", "2i", 0.2293, 0.7581, 0.5834], ["O", "2i", 0.3554, 0.2039, 0.2929], ["N", "2i", 0.1413, 0.6496, 0.0738], ["N", "2i", 0.2651, 0.4654, 0.122]], "relaxed_in": "r²SCAN+rVV10", "starting_structure": "a measured one from the Crystallography Open Database"}, "values": {"r²SCAN_gap_without_the_coupling_eV": 2.6, "r²SCAN_gap_with_the_coupling_eV": 2.6, "valence_top_at": "zone-boundary point k = (0, 0.5, 0)", "conduction_bottom_at": "near k = (0.37, 0.54, 0.5)", "valence_spin_splitting_meV": 0, "valence_spin_splitting_coefficient_α_eV_Å": 0, "conduction_spin_splitting_meV": 0, "conduction_spin_splitting_coefficient_α_eV_Å": 0}, "ground_state": {"method": "r²SCAN+rVV10", "program": "dft", "energy_above_hull_meV_per_atom": 222, "magnetic_order": "none"}, "notes_on_the_results": {"notes": ["Without the coupling, neither edge is a threefold level that lies clear of the other bands, so no split-off energy is given.", "The remaining notes are on the crystal's structure and ground state.", "Its volume ends 5% smaller than in the measured structure from which it began. The calculation leaves out thermal and zero-point expansion."]}, "run_times": {"this_property": ["r²SCAN single point, 2 runs (70 atoms): 5 s (18 k-points) and 20 s (75 k-points) on 16 vCPUs.", "r²SCAN single point with band energies, 3 runs (70 atoms, 18 k-points): from 15 s (bands at 30 k-points) to 39 s (bands at 94 k-points) on 16 vCPUs (Intel Xeon), summing to 92 s.", "r²SCAN+SOC single point with band energies (70 atoms, 18 k-points, with a search for the band edges over many further k-points): 58 s on 16 vCPUs (Intel Xeon).", "Together these used 47 vCPU-minutes."]}}